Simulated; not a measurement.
{"formula": "YTaO4", "space_group": "P2/c", "property": "relaxed structure and ground state", "method": {"name": "PBE", "program": "VASP 6.6.1", "in_general": "The crystal is relaxed with density functional theory in VASP, a plane-wave PAW code, using PBE, a GGA functional, with spin. DFT starts from a learned potential's guess (PET-MAD or PET-OMat) where that lies near the starting structure, and from the starting structure too where the guess goes far. A few collinear magnetic orders are tried wherever a moment survives, and the relaxation keeps the starting symmetry unless such an order lowers it. All this is at 0 K, for perfectly ordered crystals, without zero-point energy, spin–orbit coupling, a Hubbard U or long-range dispersion forces. VASP gives the energies, forces and stresses, and our own optimiser moves the atoms and the cell, with the stress corrected for the finite cutoff."}, "structure": {"cell": {"a": 5.147, "b": 5.537, "c": 5.335, "beta": 96.47}, "sites": [["Y", "2e", 0, 0.2316, 0.25], ["Ta", "2f", 0.5, 0.6921, 0.25], ["O", "4g", 0.2495, 0.0882, 0.6005], ["O", "4g", 0.2699, 0.4331, 0.9982]], "relaxed_in": "PBE", "starting_structure": "a measured one from the Crystallography Open Database", "before_relaxation": {"space_group": "P2/c", "cell": {"a": 5.111, "b": 5.451, "c": 5.298, "beta": 96.45}, "sites": [["Y", "2e", 0, 0.2342, 0.25], ["Ta", "2f", 0.5, 0.6944, 0.25], ["O", "4g", 0.252, 0.084, 0.602], ["O", "4g", 0.268, 0.434, 0.989]]}}, "values": {"volume_Å3_per_atom": 12.59, "density_g_per_cm3": 7.34, "formation_energy_eV_per_atom": -3.261, "band_gap_eV": 4.07, "least_direct_gap_eV": 4.42, "magnetic_order": "none"}, "measured": ["Measured at an unlisted temperature: a = 5.111 Å, b = 5.451 Å, c = 5.298 Å and β = 96.45° (Brixner and Chen, Journal of the Electrochemical Society 130, 2435, 1983; COD 1535553). The relaxed volume is 3.0% larger. In the measured cell, the relaxed fractional coordinates put every atom within 0.05 Å of its measured place."], "notes_on_the_results": {"notes": ["Relaxed YTaO₄: space group P2/c, 12 atoms in the primitive cell, 12.59 Å³ per atom, 7.34 g/cm³", "Neighbours: Y has 8 O at 2.29 to 2.59 Å. Ta has 6 O (2 at 1.88, 2 at 2.00 and 2 at 2.21 Å). O1 has 1 Ta at 1.88 Å and 2 Y at 2.29 and 2.38 Å. O2 has 2 Ta at 2.00 and 2.21 Å and 2 Y at 2.32 and 2.59 Å. The shortest Ta–Ta distance is 3.41 Å, Y–Ta 3.52 Å and Y–Y 3.70 Å.", "Formation energy: −3.261 eV per atom, from hcp Y (space group P6_3/mmc), bcc Ta (space group Im-3m) and O₂ molecules.", "Magnetism: no moments survive from a start with parallel spins.", "Band gap (PBE): 4.07 eV, indirect, from Γ to a point near k = (0.34, 0.5, 0.36). The least direct gap is 4.42 eV, at a point near k = (0.26, 0.3, 0.3). Here k is in the reciprocal axes of the conventional cell."]}, "run_times": {"this_calculation": ["VASP, PBE single point, 2 runs (12 atoms): 56 s (36 k-points, spin-polarised, light settings) and 99 s (150 k-points) on 16 vCPUs (AMD EPYC).", "The learned potential PET-OMat, finite-difference Hessian to precondition DFT's relaxation (12 atoms): 10 s on 4 vCPUs (AMD EPYC).", "VASP, PBE relaxation (12 atoms, 36 k-points, 4 steps): 1.8 min on 16 vCPUs (AMD EPYC).", "VASP, PBE single point with band energies (12 atoms, 60 k-points, bands at 222 k-points): 4.5 min on 16 vCPUs (AMD EPYC).", "Together these used 2.4 vCPU-hours."]}}